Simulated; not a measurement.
{"formula": "Zn3BeO4", "space_group": "Pmn2_1", "property": "point defect", "of": {"defect": "Li on Be's site"}, "method": {"name": "r²SCAN supercell at one k-point, searched from several starting structures in PBEsol, corrected for its size, and set against HSE06's band edges", "program": "VASP 6.6.1, with our DFT code for the band edges and the permittivity, and pydefect 0.10.1 for the correction", "known_error": "Twenty-four acceptors' levels were 0.26 eV from measured ones on average, and mostly too deep, and localised holes were up to 0.8 eV too deep; formation energies were 0.5 eV off for Schottky and Frenkel pairs, nearly all in halides, and a like calculation of neutral oxygen vacancies was 0.8 eV off."}, "notes": ["Charges from +1 to −1 were calculated, in a supercell of 64 atoms whose images lie 9.6 Å apart. There, at one mean-value k-point, away from Γ, VASP relaxed eleven defect structures with PBEsol, and then, with r²SCAN, the best at each charge that the defect held. A relaxation stops, often at its first step in the second functional, once it is predicted to gain under 4 meV more in the first or 8 meV in the second, and that gain is counted. One that runs out of steps may have up to 50 meV left. The size correction (after Kumagai and Oba) uses a static permittivity of 8.3 to 9.0 by axis.", "The remaining notes are on the crystal's structure and ground state.", "The gap of an oxide of Zn, Cd, In or tetravalent Sn in r²SCAN is often half the real one."], "caution": "Some of these results are doubtful; see the notes after them.", "values": {"host_band_gap_eV": 3.48, "stable_charges": [0, -1], "further_charges_may_be_stable": true, "transition_levels": [{"charges": "0/-1", "above_valence_band_eV": 0.8, "below_conduction_band_eV": 2.68}], "formation_energy_with_fermi_level_at_valence_band_top_eV": {"+1": 2.34, "0": 1.74, "-1": 2.54}, "formation_energy_with_fermi_level_in_mid_gap_eV": 0.8, "growth_for_these_energies": {"favours_the_defect": "most", "chemical_potentials_from_elements_at_0_K_eV": {"Li": -2.47, "Be": -4.86}, "in_equilibrium_with": ["the phases into which the crystal would decompose, in its place", "O₂ gas at 1000 K and 1 bar", "solid BeO from the Materials Project", "solid ZnO from the Materials Project", "solid Li₁₀Zn₄O₉ from the Materials Project"]}, "unpaired_electrons": {"0": 1, "-1": 0}}, "structure": {"cell": {"a": 6.163, "b": 5.35, "c": 5.011}, "sites": [["Zn", "2a", 0, 0.1536, 0], ["Zn", "4b", 0.2476, 0.3283, 0.4979], ["Be", "2a", 0, 0.8273, 0.4966], ["O", "2a", 0, 0.1199, 0.6066], ["O", "2a", 0, 0.8229, 0.1689], ["O", "4b", 0.2231, 0.6817, 0.6047]], "relaxed_in": "r²SCAN", "starting_structure": "a calculated one from the Alexandria database"}, "ground_state": {"method": "r²SCAN", "program": "our DFT code", "energy_above_hull_meV_per_atom": 23, "magnetic_order": "none"}, "notes_on_the_results": {"notes": ["Aligned by the mean electrostatic potential, HSE06's valence-band top lies 0.93 eV below r²SCAN's, and its conduction-band bottom 0.34 eV above r²SCAN's, whose gap is 2.22 eV with the supercell's settings. Unless it is said below, a deep level stays put while those edges move, so its depth changes by that edge's shift.", "At the level (0/−1) the hole is localised on a single O (one with 1 Li and 3 Zn neighbours), though it is at the point of spreading. Its energy is taken from the orbital that it empties, in the distorted cell with that orbital filled, since r²SCAN would spread it out, and moves with the valence-band top from r²SCAN to HSE06. In our tests holes that spread this far over their neighbours came out 0.2 to 0.3 eV too deep in a cell of the usual size. It isn't known whether the defect can turn positive, since no starting structure put a second hole into the first one's distortion.", "At a charge of −1, it has 4 O at 1.86 to 1.89 Å, where Be had 4 O at 1.64 to 1.67 Å. At a charge of 0 the defect has the localised hole. 41% of its orbital is on one O, with 8% on another O and 7% on one Zn nearby. The first O's bond to Li, of 1.89 Å, lengthens by 0.21 Å, and its 3 bonds to Zn, of 1.91 Å, lengthen by 0.04 Å.", "At a charge of +1 it or the atoms near it can rearrange, but the best such structure that was found misses being stable by 0.60 eV where it comes nearest: it has 4 O at 1.79 to 1.91 Å, where Be had 4 O at 1.64 to 1.67 Å, and lies 0.4 Å off the site, and one O atom has moved 0.9 Å off its site, and two O have formed a bond of 1.58 Å.", "These energies put the crystal 23 meV per atom above its competing phases of other formulas, which is within the functional's error, so it is taken as level with them, which narrows the chemical potentials' range or fixes them.", "The following capture's numbers are only for information, and aren't settled, since the carrier is loosely trapped, and in GaN such a one's emission came out 0.8 eV too low. At a charge of 0 the defect can capture an electron from the conduction-band bottom, which frees 2.68 eV. The atoms then move, by 1.6 amu^½ Å in mass-weighted distance, and give 0.63 eV to phonons, so the emission peaks at 2.05 eV. Of that relaxation, 0.30 eV is the correction for the cell's size, mostly for the ions' polarisation beyond it. The motion and its forces are only those within the cell. By the forces that set off that motion, the phonons' mean energy is 58 meV, and so the Huang–Rhys factor is 11. That makes the band 0.45 eV wide at half its height in the cold, and 0.50 eV at 300 K. The two states' parabolas cross 1.7 eV up, which is the classical barrier to capture without light. Any error in HSE06's gap passes into these energies.", "O₂ is taken as no richer than at 1000 K and 1 bar, and all else is at 0 K. With the Fermi level less than 0.95 eV below the conduction-band bottom its energy is below zero, so it would form until it had pushed the Fermi level back.", "Only the nearest neighbours are listed, so longer bonds may be left out. HSE06 often makes so wide a gap too narrow, by a few tenths of an eV or, in the widest, by over 2 eV, so levels may lie further from one edge or both than is given, and one just inside the true gap may be missed. The edges' error also passes into the formation energies of charged states, and of those with a shallow or localised carrier.", "The remaining notes are on the crystal's structure and ground state.", "Learned potentials relaxed some other structures of this formula and put them higher, and DFT didn't calculate them, so one may still be lower."]}, "run_times": {"this_property": ["Our DFT code, r²SCAN single point (16 atoms, 72 k-points): 12 s on 4 vCPUs (AMD EPYC).", "Our DFT code, HSE06 single point (16 atoms, 64 k-points): 37 s on 16 vCPUs (AMD EPYC).", "Our DFT code, r²SCAN single point with band energies (16 atoms, 108 k-points, bands at 4 k-points): 17 s on 4 vCPUs (AMD EPYC).", "Our DFT code, r²SCAN DFPT Γ-point phonons, permittivity and Born charges with their ground state (16 atoms, 96 k-points, further k-points of its own for the field's response): 62 s on 16 vCPUs (AMD EPYC).", "pydefect, finite-size charge corrections, 18 runs: 2 to 3 s each on 4 vCPUs (AMD EPYC), summing to 47 s.", "Its runs, timed or not, include those on the perfect crystal, and any on an element, but not those behind its hull of competing phases."]}}